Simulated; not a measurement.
{"material": "amorphous Ge₄₈Si₁₂Se₄₀", "nominal_atomic_percent": {"Ge": 48.0, "Se": 40.0, "Si": 12.0}, "how_its_cells_were_made": "A learned potential (a NEP) cooled 6 melts of about 100 atoms (starting temperature 1200 K) at 0.7 K/ps, under 0.3 GPa, and another, PET-MAD, annealed them. VASP, in r²SCAN+rVV10 without spin, then relaxed each glass's atoms and volume at 0 K. The melts were cooled under a load, which was chosen to bring six trial glasses near their measured densities. So fast a quench leaves more disorder than a real glass has, and the composition may really crystallise or unmix.", "cell": "Number 1 of 6. One cell's values scatter about the glass's.", "atoms_in_the_cell": {"Ge": 48, "Se": 40, "Si": 12}, "structure": {"method": "A learned potential's quench, last relaxed in r²SCAN+rVV10 by our DFT code.", "cubic_cell_side_angstrom": 13.537, "positions_angstrom": {"Ge": [[3.04, 4.0, 2.74], [10.59, 10.16, 7.87], [3.07, 10.92, 8.38], [7.43, 8.86, 8.0], [13.22, 5.84, 12.31], [10.4, 4.26, 4.01], [7.01, 3.41, 1.56], [1.22, 1.53, 9.09], [9.71, 7.24, 4.53], [11.48, 9.87, 12.36], [13.22, 12.54, 9.48], [9.95, 11.9, 2.12], [1.34, 6.59, 7.05], [11.18, 11.88, 10.85], [1.5, 7.8, 3.05], [1.17, 0.36, 5.53], [12.86, 4.8, 0.97], [12.62, 4.02, 9.11], [6.67, 2.18, 3.74], [0.94, 5.28, 2.8], [5.07, 4.98, 1.57], [1.38, 7.71, 12.55], [7.65, 8.04, 3.19], [3.78, 7.92, 13.25], [4.86, 12.85, 1.4], [11.37, 7.47, 11.53], [11.25, 5.81, 7.98], [8.96, 11.16, 4.32], [8.85, 0.5, 1.32], [8.59, 1.59, 5.1], [5.47, 6.86, 3.11], [2.01, 4.17, 6.77], [1.03, 4.89, 10.36], [2.47, 13.36, 7.69], [8.85, 12.7, 9.95], [4.9, 6.48, 5.5], [8.06, 8.81, 0.91], [12.47, 1.84, 8.03], [12.9, 4.26, 4.48], [12.65, 12.33, 5.28], [8.96, 4.32, 0.15], [0.27, 2.61, 6.09], [1.07, 8.78, 8.64], [3.81, 4.24, 5.12], [4.59, 1.93, 5.05], [6.22, 10.68, 0.53], [7.84, 6.64, 13.28], [6.1, 12.4, 6.91]], "Se": [[12.94, 11.01, 7.59], [4.95, 4.81, 11.23], [5.16, 9.76, 11.94], [3.7, 12.0, 3.4], [12.03, 7.88, 9.18], [5.74, 2.11, 13.43], [4.66, 10.56, 6.57], [9.86, 12.84, 7.65], [11.4, 3.66, 11.22], [10.52, 9.58, 5.3], [6.87, 10.06, 4.18], [5.99, 4.14, 7.9], [0.59, 10.44, 4.56], [3.88, 8.52, 2.06], [8.7, 6.82, 6.85], [4.83, 0.9, 7.34], [10.59, 5.41, 1.75], [7.14, 4.76, 4.44], [5.5, 7.69, 8.98], [12.24, 12.54, 2.43], [9.3, 3.01, 6.93], [1.41, 10.91, 0.87], [10.37, 1.68, 3.52], [2.86, 3.42, 8.92], [7.74, 12.27, 12.82], [6.73, 11.52, 9.18], [4.43, 0.02, 11.26], [2.63, 7.74, 5.31], [11.23, 0.05, 12.55], [2.72, 1.69, 1.99], [12.77, 2.41, 0.87], [11.97, 8.71, 2.03], [12.68, 6.32, 5.94], [6.9, 13.34, 2.82], [2.2, 7.13, 10.3], [8.64, 9.08, 10.27], [1.16, 1.56, 11.54], [8.51, 5.23, 9.98], [1.25, 10.96, 10.82], [8.04, 1.37, 10.46]], "Si": [[6.27, 5.67, 9.57], [2.98, 0.53, 3.96], [5.46, 6.15, 13.02], [8.34, 12.87, 5.93], [12.54, 1.91, 12.19], [8.96, 7.09, 11.25], [13.33, 10.54, 2.47], [4.6, 11.49, 10.33], [6.57, 0.55, 12.03], [7.77, 4.7, 6.57], [10.24, 9.83, 0.88], [0.36, 9.92, 12.63]]}}, "density": {"method": "The volume that VASP's r²SCAN+rVV10 gave after the learned potential's quench.", "known_error": "It was about 4% under the measured density in 32 chalcogenide glasses and films.", "g_per_cm3": 4.67}, "thermal_conductivity": {"method": "Calculated by the harmonic theory of Allen and Feldman, in r²SCAN+rVV10 without spin, by our plane-wave PAW DFT code. That relaxed the cell's atoms again at its volume, to 0.003 eV/Å, and found its force constants by perturbation theory, at 300 eV and Γ. They were interpolated to 4×4×4 wavevectors, with the long-ranged forces of the Born charges. A mode's diffusivity sums its couplings to the others by the heat flux, and we gave that sum's delta function a Gaussian's standard deviation of 0.49 meV, which is four spacings of the lower half of the modes. The modes have Bose–Einstein statistics, and the structure is frozen at every temperature. Anharmonicity, the long free paths of sound waves, any electrons' heat and a film's interfaces are left out.", "known_error": "It usually reads low, and it failed its check on changes. For about 35 chalcogenide glasses and films at room temperature, it gave a median of about 0.75 of the measured value, and 0.6 to 1.15 for eight in ten. Most bulk selenides read about 0.7, as did Ge₂Sb₂Te₅, the best-measured film, while one laboratory's films and two Te-rich glasses mostly read high. It followed the changes among bulk Ge–Ga–Se glasses, but among like tellurides it did worse than assuming none. Other temperatures are unchecked, and many such glasses soften or crystallise below 600 K.", "at_300_k_w_per_m_k": 0.246, "along_x_y_and_z_at_300_k_w_per_m_k": [0.242, 0.22, 0.277], "by_temperature_w_per_m_k": {"100 K": 0.214, "150 K": 0.232, "200 K": 0.24, "250 K": 0.244, "300 K": 0.246, "400 K": 0.249, "500 K": 0.25, "600 K": 0.25}}, "dielectric_response": {"method": "Perturbation theory in r²SCAN+rVV10 by our DFT code, on one shifted k-point, with the ions' part from the harmonic modes at Γ. One soft mode can dominate that part in a cell.", "known_error": "These weren't checked against measurements, and defect levels in a quenched cell's gap can inflate them. In 99 chalcogenide cells the electronic constant was a median 6% above that of a method in VASP, and the static one 9%. In this cell, the program warned that the k-points may be too few for this response.", "electronic_dielectric_constant": 16.2, "static_dielectric_constant": 32.8, "mean_born_charges_e": {"Ge": 1.15, "Se": -2.01, "Si": 2.12}}, "run_times": ["r²SCAN+rVV10 relaxation, perturbation theory with a field and Allen–Feldman sums in our DFT code (100 atoms): 935 s on 16 vCPUs (AMD EPYC)."]}